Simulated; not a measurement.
{"formula": "Cs2PoI6", "space_group": "Fm-3m", "property": "band gap", "method": {"name": "HSE06, without phonons or spin–orbit coupling, but for the values that name the coupling", "program": "dft", "known_error": "We have no test against measurement on compounds of Po or At, and in our tests on 56 of Tl, Pb or Bi, HSE06 without spin–orbit coupling missed the measured gap by 0.5 eV on average, and was usually too wide."}, "notes": ["The change that spin–orbit coupling makes to the gap is from HSE06 made self-consistent with it.", "In our tests on 16 gaps under 4 eV, HSE06 with the coupling was 0.2 eV narrower than measured on average, and it can be 1 eV narrower in an ionic crystal.", "The remaining notes are on the crystal's structure and ground state.", "Nearly all the compounds of Po from which the hull is built are copies of like elements' compounds, so a missing competing phase is likelier than usual."], "values": {"band_gap_eV": 2.18, "gap_type": "indirect", "valence_top_at": "Γ", "conduction_bottom_at": "L", "least_direct_gap_eV": 2.48, "least_direct_gap_at": "L", "band_gap_with_spin_orbit_eV": 1.51, "gap_type_with_spin_orbit": "direct, or nearly so", "least_direct_gap_with_spin_orbit_eV": 1.51}, "structure": {"cell": {"a": 11.786}, "sites": [["Cs", "8c", 0.25, 0.25, 0.25], ["Po", "4a", 0, 0, 0], ["I", "24e", 0.2542, 0, 0]], "relaxed_in": "r²SCAN+rVV10", "starting_structure": "a calculated one from the Materials Cloud three-dimensional crystals database, as copied in the data set Massive Atomic Diversity"}, "ground_state": {"method": "r²SCAN+rVV10", "program": "dft", "energy_above_hull_meV_per_atom": 0, "band_gap_eV": 1.69, "band_gap_with_spin_orbit_eV": 1.1, "magnetic_order": "none"}, "run_times": {"this_property": ["HSE06 single point with band energies (9 atoms, 3×3×3 k-mesh, bands at 3 k-points): 63 s on 16 vCPUs (AMD EPYC).", "HSE06 single point (9 atoms, 2×2×2 k-mesh): 17 s on 16 vCPUs (AMD EPYC).", "HSE06+SOC single point (9 atoms, 2×2×2 k-mesh): 1.8 min on 16 vCPUs (AMD EPYC).", "Together these used 51 vCPU-minutes."]}}